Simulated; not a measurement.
{"formula": "PdPtCu4", "space_group": "F-43m", "property": "orbital make-up of the electronic states", "method": {"name": "r²SCAN, with Löwdin's projections of the states", "program": "our DFT code", "known_error": "In our tests on 61 crystals, our DFT code and VASP agreed within 0.05 eV on a centre and 1 point on a share nine times in ten, but another choice of orbitals often changes a share by 10 to 60% of itself, and typically moves a centre by 0.1 eV, or by 0.3 for an early metal's d and 0.7 for a metal's p."}, "notes": ["Our DFT code projects the states on free atoms' orbitals, made orthogonal by Löwdin's method, and our own script averages over energy, so counts and shares are approximate.", "A shell's centre is the mean energy of the middle 80% of its filled states, over all its element's atoms, and its marks are the means around their 10% and 90% points. Its count includes its share of the bonds, so a formally empty shell has one too.", "Energies are from the Fermi level, and states are counted down to −12 eV. A shell may have gaps between its marks, so its centre is a mean and needn't be a level. Weight in a distant band can pull a mark far out, and the centre too.", "Densities of states are of both spins, and are converged to about 5%, except beside narrow peaks and in dips. Those at the Fermi level are averaged over about 0.1 eV, so beside a steep edge they take in its tail.", "These states are calculated without spin–orbit coupling, which would split Pt 5d."], "caution": "Some of these results are doubtful; see the notes after them.", "structure": {"cell": {"a": 6.714}, "sites": [["Pd", "4a", 0, 0, 0], ["Pt", "4c", 0.25, 0.25, 0.25], ["Cu", "16e", 0.6249, 0.6249, 0.6249]], "relaxed_in": "r²SCAN", "starting_structure": "a calculated one from the Alexandria database"}, "values": {"filled_shells": {"Pd 4d": {"electrons_per_atom": 9.4, "centre_eV": -2.66, "lower_mark_eV": -4.9, "upper_mark_eV": -1.0}, "Pt 5d": {"electrons_per_atom": 9.2, "centre_eV": -2.87, "lower_mark_eV": -5.1, "upper_mark_eV": -0.9}, "Cu 3d": {"electrons_per_atom": 9.8, "centre_eV": -2.91, "lower_mark_eV": -4.6, "upper_mark_eV": -1.4}}, "states_at_the_fermi_level_per_eV_per_atom": 0.31, "mean_states_per_eV_per_atom_in_ranges_from_the_fermi_level": {"−1.5 to 0 eV": 1.21, "−0.3 to 0 eV": 0.29, "0 to 0.3 eV": 0.36, "0 to 1.5 eV": 0.34}, "shares_at_the_fermi_level_percent": {"Cu 3d": 21, "Pt 5d": 19, "Pd 4d": 16, "the rest": 45}, "states_at_the_fermi_level_per_eV_per_atom_of_its_element": {"Pd 4d": 0.29, "Pt 5d": 0.34, "Cu 3d": 0.095}}, "ground_state": {"method": "r²SCAN", "program": "our DFT code", "energy_above_hull_meV_per_atom": 74, "magnetic_order": "none"}, "notes_on_the_results": {"notes": ["Within 1.5 eV of the Fermi level the density of states, per eV and atom and averaged over about 0.1 eV, is highest (2.75) at −1.25 eV. It stays above half of that from −2.28 to −0.83 eV, which reaches beyond those 1.5 eV. Within 1.5 eV of the Fermi level it is lowest (0.19) at +1.40 eV.", "The rest of the states lies in shells that aren't named, such as most elements' outer s, or in no orbital, as between the atoms. At the Fermi level it is so large that the named shells are a poor description. Most metals' empty p shells aren't projected on, so their neighbours' counts and shares take in part of that weight.", "The remaining notes are on the crystal's structure and ground state.", "Another structure of this formula, one from Alexandria in space group Cmcm, lies 61 meV per atom below the crystal."]}, "run_times": {"this_property": ["Our DFT code, r²SCAN single point with density of states (6 atoms, 9×9×9 k-mesh, 17×17×17 k-mesh for the density of states): 33 s on 4 vCPUs (Intel Xeon)."]}}